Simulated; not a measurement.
{"material": "Mo₃P on F-terminated diamond(001)", "family": "contacts to diamond", "design": {"semiconductor": "diamond", "face": "(001)", "contact": "Mo3P", "termination": "F"}, "name": "Mo₃P on F-terminated diamond(001)", "semiconductor": "diamond", "semiconductor_face": "(001)", "contact": "Mo3P", "contact_structure": "relaxed from COD 4333614", "contact_space_group": "I-42m", "spin": "none, so any magnetic order is left out", "terminating_element": "F", "segregated_element": null, "method": "Periodic cells of alternating semiconductor and contact, each with two interfaces and its own orientation of the contact, which takes the strain. The learned potential PET-MAD chose each cell's endings and arrangement. Our DFT code then relaxed all but the semiconductor's middle in r²SCAN (PAW, 480 eV). A barrier joins r²SCAN's Fermi level to the bulk's HSE06 band edges through the electrostatic potential in that middle, with spin–orbit coupling in the valence edge. It and the interface energy are means of the cell's two interfaces. The interface energy is against the bulk semiconductor and the strained contact, whose strain energy is the learned potential's, at the chemical potentials given, which are in the middle of any range that is left free, and against the pure element for any added atoms. That with no reservoir has each cell at the potentials that favour it least, of those that the two crystals allow. A relaxation has settled once its forces are under 0.12 eV/Å and the next step promises under 0.03 eV, or once they are under 0.35 eV/Å and two steps have gained under 0.03 eV.", "check_against_measurements": {"summary": "This method failed its comparison with measurements on such contacts. Against published hole barriers of 38 contacts on bare or terminated diamond, it was 0.62 eV off (root mean square), and 0.31 eV too high on average. The difference between two contacts or terminations was 0.66 eV off, which ties with the 0.67 eV of predicting none. Compounds and interface energies are unchecked. That comparison came before terminated faces were made to keep their order, and a rerun of most of those cases was no better. The calculated gap is 5.30 eV, against a measured 5.47 (as quoted by Baumann and Nemanich, Journal of Applied Physics 83, 2072, 1998). So these values are this method's, and aren't known to be a real contact's.", "properties": {}}, "notes": ["with one cell, the barrier is that of the arrangement found, and another search could give a different one", "the interface energy includes the added atoms' binding, against their own gas or crystal, so it can be negative", "every interface is clean and at 0 K; the search lets the outer 3 to 4 Å of each crystal mix, which for a reactive metal can take up most or all of the contact, as that may be only 11 Å thick", "the search is short and can miss the lowest arrangement, and the barriers have no image lowering or band bending", "the k-mesh is shifted to leave out the zone's centre, so states at a band's very edge aren't sampled; a negative barrier means that the Fermi level lies in the band, and its size is rough", "VASP supplied the band edges' small steps from the k-mesh to the true extrema, and the spin–orbit shift", "each face has one terminating atom for each of its outer atoms, and the search favoured arrangements that keep that layer on it under the contact"], "electron_barrier_eV": 1.24, "hole_barrier_eV": 4.06, "hse06_band_gap_eV": 5.3, "interface_energy_J_per_m2": -2.13, "interface_energy_with_no_reservoir_J_per_m2": -1.98, "values_are": "means over the cells", "cells_without_a_result": 0, "barrier_standard_error_eV": 0.23, "barrier_standard_error_is": "from the 0.23 eV by which such a contact's cells usually scatter", "chemical_potentials_against_the_elements_eV": {"C": 0.0, "Mo": -0.24, "P": -0.72}, "cells": [{"contact_face": "(100)", "contact_strains_percent": [4.5, 2.8], "area_angstrom2": 50.7, "formula": "C144F16Mo38P14", "electron_barrier_eV": 1.24, "hole_barrier_eV": 4.06, "interface_energy_J_per_m2": -2.13, "k_mesh": [6, 4, 1], "largest_force_eV_per_angstrom": 0.305, "relaxation_settled": true, "thickest_mixed_layer_angstrom": 0.0, "contact_atoms": 52, "contact_atoms_over_3.6_angstrom_from_the_semiconductors": 52, "structure_from_the_learned_potential": {"lattice_angstrom": [[5.035, 0.0, 0.0], [0.0, 10.071, 0.0], [-1.236, 2.571, 36.856]], "species": ["Mo", "Mo", "P", "Mo", "Mo", "P", "Mo", "Mo", "Mo", "Mo", "P", "Mo", "P", "F", "F", "F", "F", "F", "F", "F", "F", "C", "C", "C", "C", "C", "C", "C", "C", "C", "C", "C", "C", "C", "C", "C", "C", "C", "C", "C", "C", "C", "C", "C", "C", "C", "C", "C", "C", "C", "C", "C", "C", "C", "C", "C", "C", "C", "C", "C", "C", "C", "C", "C", "C", "C", "C", "C", "C", "C", "C", "C", "C", "C", "C", "C", "C", "C", "C", "C", "C", "C", "C", "C", "C", "C", "C", "C", "C", "C", "C", "C", "C", "C", "C", "C", "C", "C", "C", "C", "C", "C", "C", "C", "C", "C", "C", "C", "C", "C", "C", "C", "C", "C", "C", "C", "C", "C", "C", "C", "C", "C", "C", "C", "C", "C", "C", "C", "C", "C", "C", "C", "C", "C", "C", "C", "C", "C", "C", "C", "C", "C", "C", "C", "C", "C", "C", "C", "C", "C", "C", "C", "C", "C", "C", "C", "C", "C", "C", "C", "C", "C", "C", "C", "C", "F", "F", "F", "F", "F", "F", "F", "F", "P", "P", "Mo", "Mo", "Mo", "Mo", "Mo", "P", "Mo", "Mo", "P", "Mo", "Mo", "Mo", "Mo", "Mo", "P", "Mo", "P", "Mo", "Mo", "Mo", "Mo", "Mo", "Mo", "P", "P", "Mo", "Mo", "Mo", "Mo", "Mo", "P", "Mo", "P", "Mo", "Mo", "Mo", "Mo"], "cartesian_positions_angstrom": [[2.397, 6.807, -14.628], [0.081, 0.751, -14.598], [3.764, 3.806, -14.498], [2.634, 1.781, -13.766], [4.891, 5.82, -13.753], [1.235, 8.79, -13.682], [3.758, 8.809, -13.126], [0.257, 2.784, -12.799], [2.238, 4.834, -12.782], [1.347, 0.419, -11.995], [3.884, 0.87, -11.919], [1.182, 7.145, -11.944], [3.688, 6.708, -11.871], [1.251, 0.003, -9.226], [1.266, 7.544, -9.226], [1.261, 2.502, -9.207], [3.784, 2.51, -9.209], [3.774, 5.05, -9.203], [3.793, 0.009, -9.188], [1.268, 5.048, -9.208], [3.775, 7.543, -9.186], [1.262, 2.965, -7.928], [3.78, 2.968, -7.928], [1.261, 9.618, -7.925], [1.259, 8.007, -7.927], [3.777, 4.584, -7.926], [1.26, 4.581, -7.929], [3.778, 8.005, -7.907], [3.779, 9.617, -7.913], [2.521, 2.6, -7.13], [0.002, 2.595, -7.133], [0.002, 9.993, -7.131], [0.003, 4.954, -7.131], [2.515, 7.632, -7.13], [0.004, 7.633, -7.126], [2.517, 4.956, -7.131], [2.519, 9.99, -7.128], [0.0, 1.259, -6.314], [2.519, 6.294, -6.313], [5.034, 6.292, -6.314], [2.514, 1.259, -6.317], [2.519, 3.779, -6.147], [5.035, 3.773, -6.149], [0.004, 8.815, -6.144], [2.514, 8.811, -6.144], [3.774, 1.258, -5.389], [1.258, 6.293, -5.388], [1.258, 1.261, -5.386], [3.778, 6.294, -5.382], [3.777, 8.814, -5.291], [1.259, 3.777, -5.295], [3.777, 3.775, -5.292], [1.259, 8.811, -5.29], [1.26, 0.01, -4.448], [3.776, 0.012, -4.447], [1.258, 7.543, -4.447], [1.259, 5.044, -4.449], [3.776, 5.042, -4.448], [3.777, 7.545, -4.447], [3.777, 2.507, -4.45], [1.258, 2.511, -4.449], [2.518, 7.553, -3.561], [2.518, 0.0, -3.561], [2.518, 2.518, -3.561], [2.518, 5.036, -3.561], [0.0, 7.553, -3.561], [0.0, 0.0, -3.561], [0.0, 2.518, -3.561], [5.036, 5.036, -3.561], [2.518, 8.812, -2.67], [2.518, 1.259, -2.67], [2.518, 3.777, -2.67], [2.518, 6.294, -2.67], [0.0, 8.812, -2.67], [0.0, 1.259, -2.67], [5.036, 3.777, -2.67], [5.036, 6.294, -2.67], [3.777, 6.294, -1.78], [3.777, 8.812, -1.78], [3.777, 1.259, -1.78], [3.777, 3.777, -1.78], [1.259, 6.294, -1.78], [1.259, 8.812, -1.78], [1.259, 1.259, -1.78], [1.259, 3.777, -1.78], [3.777, 7.553, -0.89], [3.777, 10.071, -0.89], [3.777, 2.518, -0.89], [3.777, 5.036, -0.89], [1.259, 7.553, -0.89], [1.259, 10.071, -0.89], [1.259, 2.518, -0.89], [1.259, 5.036, -0.89], [0.0, 5.036, 0.0], [0.0, 7.553, 0.0], [0.0, 0.0, 0.0], [0.0, 2.518, 0.0], [2.518, 5.036, 0.0], [2.518, 7.553, 0.0], [2.518, 0.0, 0.0], [2.518, 2.518, 0.0], [0.0, 6.294, 0.89], [0.0, 8.812, 0.89], [0.0, 1.259, 0.89], [5.036, 3.777, 0.89], [2.518, 6.294, 0.89], [2.518, 8.812, 0.89], [2.518, 1.259, 0.89], [2.518, 3.777, 0.89], [1.259, 3.777, 1.78], [1.259, 6.294, 1.78], [1.259, 8.812, 1.78], [1.259, 1.259, 1.78], [3.777, 3.777, 1.78], [3.777, 6.294, 1.78], [3.777, 8.812, 1.78], [3.777, 1.259, 1.78], [1.259, 5.036, 2.67], [1.259, 7.553, 2.67], [1.259, 0.0, 2.67], [1.259, 2.518, 2.67], [3.777, 5.036, 2.67], [3.777, 7.553, 2.67], [3.777, 0.0, 2.67], [3.777, 2.518, 2.67], [2.518, 2.518, 3.561], [2.518, 5.036, 3.561], [2.518, 7.553, 3.561], [2.518, 0.0, 3.561], [5.036, 2.518, 3.561], [5.036, 5.036, 3.561], [5.036, 7.553, 3.561], [0.0, 0.0, 3.561], [2.518, 8.814, 4.404], [0.0, 8.812, 4.407], [0.001, 3.776, 4.407], [2.518, 3.775, 4.404], [2.518, 6.295, 4.498], [5.037, 6.294, 4.497], [2.518, 1.258, 4.498], [5.034, 1.258, 4.497], [1.262, 8.814, 5.258], [3.774, 8.815, 5.258], [1.262, 3.776, 5.26], [3.775, 3.776, 5.258], [1.261, 6.295, 5.427], [3.776, 1.261, 5.429], [1.257, 1.26, 5.426], [3.777, 6.296, 5.424], [1.261, 9.992, 6.24], [1.263, 4.956, 6.242], [3.776, 2.602, 6.244], [1.265, 7.637, 6.242], [3.776, 4.956, 6.239], [3.777, 7.636, 6.241], [1.262, 2.599, 6.243], [3.776, 9.991, 6.243], [0.003, 8.007, 7.024], [0.002, 4.589, 7.023], [2.522, 4.579, 7.038], [0.002, 9.624, 7.033], [2.519, 2.967, 7.046], [2.519, 9.626, 7.044], [5.038, 2.973, 7.035], [2.521, 8.014, 7.038], [0.003, 7.516, 8.291], [0.009, 5.08, 8.289], [2.516, 2.509, 8.329], [0.003, 0.026, 8.306], [0.01, 2.506, 8.312], [2.52, 0.014, 8.327], [2.519, 5.058, 8.34], [2.525, 7.546, 8.345], [4.951, 8.484, 10.934], [0.109, 4.235, 10.958], [2.445, 8.06, 10.977], [2.614, 4.67, 11.0], [3.514, 0.293, 11.835], [1.537, 2.345, 11.832], [5.039, 6.365, 12.167], [2.518, 6.377, 12.692], [1.134, 9.377, 12.797], [3.906, 3.333, 12.808], [5.047, 1.319, 13.54], [1.357, 4.366, 13.634], [3.683, 8.37, 13.646], [2.53, 1.312, 14.223], [3.86, 5.439, 14.67], [1.189, 7.29, 14.68], [2.533, 3.441, 15.563], [5.042, 2.785, 15.589], [2.53, 9.276, 15.594], [0.022, 9.934, 15.593], [3.871, 7.294, 16.428], [1.185, 5.409, 16.427], [2.529, 1.329, 16.992], [3.703, 4.358, 17.482], [1.342, 8.349, 17.499], [5.043, 1.333, 17.576], [2.529, 6.351, 18.312], [1.188, 3.329, 18.403], [3.857, 9.403, 18.386], [5.047, 6.346, 18.9], [1.349, 0.389, 19.452], [3.702, 2.275, 19.462], [0.013, 8.474, 20.284], [2.537, 7.815, 20.295], [0.016, 4.241, 20.323], [2.53, 4.902, 20.304], [1.351, 2.244, 21.212], [3.698, 0.389, 21.204], [0.013, 6.365, 21.676]]}, "structure_relaxed_in_r2scan": {"lattice_angstrom": [[5.035, 0.0, 0.0], [0.0, 10.071, 0.0], [-1.268, 2.578, 38.052]], "species": ["Mo", "Mo", "P", "Mo", "Mo", "P", "Mo", "Mo", "Mo", "Mo", "P", "Mo", "P", "F", "F", "F", "F", "F", "F", "F", "F", "C", "C", "C", "C", "C", "C", "C", "C", "C", "C", "C", "C", "C", "C", "C", "C", "C", "C", "C", "C", "C", "C", "C", "C", "C", "C", "C", "C", "C", "C", "C", "C", "C", "C", "C", "C", "C", "C", "C", "C", "C", "C", "C", "C", "C", "C", "C", "C", "C", "C", "C", "C", "C", "C", "C", "C", "C", "C", "C", "C", "C", "C", "C", "C", "C", "C", "C", "C", "C", "C", "C", "C", "C", "C", "C", "C", "C", "C", "C", "C", "C", "C", "C", "C", "C", "C", "C", "C", "C", "C", "C", "C", "C", "C", "C", "C", "C", "C", "C", "C", "C", "C", "C", "C", "C", "C", "C", "C", "C", "C", "C", "C", "C", "C", "C", "C", "C", "C", "C", "C", "C", "C", "C", "C", "C", "C", "C", "C", "C", "C", "C", "C", "C", "C", "C", "C", "C", "C", "C", "C", "C", "C", "C", "C", "F", "F", "F", "F", "F", "F", "F", "F", "P", "P", "Mo", "Mo", "Mo", "Mo", "Mo", "P", "Mo", "Mo", "P", "Mo", "Mo", "Mo", "Mo", "Mo", "P", "Mo", "P", "Mo", "Mo", "Mo", "Mo", "Mo", "Mo", "P", "P", "Mo", "Mo", "Mo", "Mo", "Mo", "P", "Mo", "P", "Mo", "Mo", "Mo", "Mo"], "cartesian_positions_angstrom": [[2.424, 6.869, -15.364], [0.13, 0.707, -15.384], [3.786, 3.767, -15.163], [2.722, 1.696, -14.418], [4.856, 5.84, -14.429], [1.275, 8.84, -14.35], [3.786, 8.826, -13.804], [0.29, 2.587, -13.53], [2.239, 4.95, -13.542], [1.23, 0.447, -12.651], [3.759, 0.806, -12.412], [1.279, 7.113, -12.687], [3.785, 6.751, -12.452], [1.256, 0.0, -9.232], [1.262, 7.578, -9.224], [1.256, 2.517, -9.2], [3.776, 2.503, -9.209], [3.777, 5.038, -9.2], [3.78, 0.014, -9.219], [1.258, 5.032, -9.197], [3.776, 7.566, -9.2], [1.259, 2.964, -7.93], [3.775, 2.958, -7.942], [1.259, 9.628, -7.953], [1.26, 8.005, -7.941], [3.776, 4.582, -7.933], [1.26, 4.588, -7.926], [3.778, 8.012, -7.93], [3.777, 9.63, -7.95], [2.52, 2.588, -7.13], [-0.004, 2.587, -7.132], [0.0, 9.992, -7.141], [-0.004, 4.96, -7.127], [2.518, 7.634, -7.131], [0.002, 7.636, -7.131], [2.521, 4.962, -7.125], [2.518, 9.991, -7.142], [0.003, 1.251, -6.319], [2.52, 6.299, -6.315], [5.034, 6.299, -6.318], [2.515, 1.25, -6.319], [2.52, 3.774, -6.149], [5.036, 3.772, -6.151], [0.004, 8.817, -6.146], [2.515, 8.816, -6.147], [3.777, 1.255, -5.395], [1.258, 6.291, -5.392], [1.259, 1.261, -5.387], [3.778, 6.298, -5.386], [3.777, 8.816, -5.298], [1.26, 3.778, -5.299], [3.779, 3.772, -5.294], [1.26, 8.809, -5.289], [1.259, 0.009, -4.45], [3.777, 0.009, -4.449], [1.259, 7.539, -4.449], [1.259, 5.042, -4.451], [3.776, 5.042, -4.452], [3.776, 7.552, -4.45], [3.777, 2.503, -4.452], [1.259, 2.514, -4.45], [2.518, 7.553, -3.561], [2.518, 0.0, -3.561], [2.518, 2.518, -3.561], [2.518, 5.036, -3.561], [0.0, 7.553, -3.561], [0.0, 0.0, -3.561], [0.0, 2.518, -3.561], [5.036, 5.036, -3.561], [2.518, 8.812, -2.67], [2.518, 1.259, -2.67], [2.518, 3.777, -2.67], [2.518, 6.294, -2.67], [0.0, 8.812, -2.67], [0.0, 1.259, -2.67], [5.036, 3.777, -2.67], [5.036, 6.294, -2.67], [3.777, 6.294, -1.78], [3.777, 8.812, -1.78], [3.777, 1.259, -1.78], [3.777, 3.777, -1.78], [1.259, 6.294, -1.78], [1.259, 8.812, -1.78], [1.259, 1.259, -1.78], [1.259, 3.777, -1.78], [3.777, 7.553, -0.89], [3.777, 10.071, -0.89], [3.777, 2.518, -0.89], [3.777, 5.036, -0.89], [1.259, 7.553, -0.89], [1.259, 10.071, -0.89], [1.259, 2.518, -0.89], [1.259, 5.036, -0.89], [0.0, 5.036, 0.0], [0.0, 7.553, 0.0], [0.0, 0.0, 0.0], [0.0, 2.518, 0.0], [2.518, 5.036, 0.0], [2.518, 7.553, 0.0], [2.518, 0.0, 0.0], [2.518, 2.518, 0.0], [0.0, 6.294, 0.89], [0.0, 8.812, 0.89], [0.0, 1.259, 0.89], [5.036, 3.777, 0.89], [2.518, 6.294, 0.89], [2.518, 8.812, 0.89], [2.518, 1.259, 0.89], [2.518, 3.777, 0.89], [1.259, 3.777, 1.78], [1.259, 6.294, 1.78], [1.259, 8.812, 1.78], [1.259, 1.259, 1.78], [3.777, 3.777, 1.78], [3.777, 6.294, 1.78], [3.777, 8.812, 1.78], [3.777, 1.259, 1.78], [1.259, 5.036, 2.67], [1.259, 7.553, 2.67], [1.259, 0.0, 2.67], [1.259, 2.518, 2.67], [3.777, 5.036, 2.67], [3.777, 7.553, 2.67], [3.777, 0.0, 2.67], [3.777, 2.518, 2.67], [2.518, 2.518, 3.561], [2.518, 5.036, 3.561], [2.518, 7.553, 3.561], [2.518, 0.0, 3.561], [5.036, 2.518, 3.561], [5.036, 5.036, 3.561], [5.036, 7.553, 3.561], [0.0, 0.0, 3.561], [2.518, 8.812, 4.407], [0.001, 8.811, 4.407], [-0.0, 3.778, 4.407], [2.518, 3.777, 4.407], [2.517, 6.295, 4.5], [5.036, 6.294, 4.498], [2.517, 1.259, 4.5], [5.035, 1.259, 4.498], [1.259, 8.814, 5.26], [3.778, 8.812, 5.258], [1.259, 3.774, 5.26], [3.777, 3.774, 5.261], [1.259, 6.296, 5.427], [3.777, 1.258, 5.428], [1.258, 1.257, 5.43], [3.776, 6.294, 5.426], [1.264, 9.993, 6.245], [1.257, 4.959, 6.239], [3.772, 2.592, 6.245], [1.258, 7.632, 6.243], [3.779, 4.959, 6.24], [3.78, 7.63, 6.241], [1.264, 2.593, 6.244], [3.774, 9.993, 6.242], [0.0, 7.997, 7.047], [0.001, 4.588, 7.041], [2.518, 4.588, 7.043], [0.001, 9.62, 7.041], [2.517, 2.961, 7.061], [2.52, 9.623, 7.058], [5.035, 2.966, 7.042], [2.52, 8.0, 7.044], [0.002, 7.532, 8.312], [0.001, 5.063, 8.302], [2.522, 2.515, 8.334], [0.005, 0.006, 8.305], [-0.005, 2.505, 8.306], [2.514, 0.001, 8.329], [2.518, 5.029, 8.323], [2.518, 7.558, 8.322], [5.051, 8.429, 11.316], [-0.003, 4.279, 11.31], [2.543, 8.063, 11.533], [2.504, 4.644, 11.518], [3.5, 0.148, 12.398], [1.557, 2.494, 12.394], [5.044, 6.352, 12.655], [2.529, 6.344, 13.2], [1.08, 9.322, 13.292], [3.97, 3.386, 13.285], [5.046, 1.321, 14.022], [1.378, 4.398, 14.23], [3.676, 8.301, 14.227], [2.528, 1.315, 14.719], [3.846, 5.418, 15.209], [1.208, 7.284, 15.207], [2.529, 3.41, 16.125], [5.042, 2.768, 16.084], [2.524, 9.293, 16.123], [0.01, 9.936, 16.084], [3.894, 7.287, 16.944], [1.159, 5.418, 16.946], [2.525, 1.316, 17.472], [3.679, 4.356, 18.022], [1.37, 8.353, 18.02], [5.046, 1.315, 18.064], [2.526, 6.357, 18.84], [1.164, 3.317, 18.876], [3.888, 9.389, 18.889], [5.041, 6.357, 19.433], [1.378, 0.379, 19.962], [3.68, 2.25, 19.955], [0.009, 8.446, 20.787], [2.527, 7.804, 20.824], [0.011, 4.262, 20.772], [2.521, 4.902, 20.82], [1.334, 2.255, 21.697], [3.731, 0.388, 21.696], [0.003, 6.348, 22.194]]}}], "notes_on_the_results": {"notes": ["the search could add or remove atoms at the chemical potentials given, as if from a reservoir, and the interface energy includes what that gained; had the two crystals been their only source, with pure elements left over, the same cells would give −1.98 J/m², or less if those elements reacted in turn"]}, "run_times": ["structure search with the learned potential PET-MAD (212 atoms): 1,302 s on 16 vCPUs (Intel Xeon).", "r²SCAN relaxation in our DFT code (212 atoms): 1,393 s on 16 vCPUs (Intel Xeon).", "r²SCAN single point in our DFT code (212 atoms): 1,679 s on 16 vCPUs (Intel Xeon)."]}